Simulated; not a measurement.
{"material": "Zr2InN", "space_group": "P6_3/mmc (194)", "method": "Plane-wave PAW DFT in our DFT code, on a perfect, fully ordered crystal, which may really be disordered, or stable only at another pressure or temperature. The main method, r²SCAN, relaxed it at 0 K within its space group, and searched its primitive cell for a lower electronic or magnetic state. Its Fermi surface is in r²SCAN, PBEsol, LAK (the meta-GGA of Lebeda, Aschebrock and Kümmel), HSE06 and r²SCAN with spin–orbit coupling, all from that structure and any moments, with no further search. Spin–orbit coupling is left out unless it's named. The interpolated bands were cut into sheets at a row of energies, for a thermal mean at 295 K, and Chambers's formula was summed over the electrons' semiclassical orbits on them, without magnetic breakdown. Except in any section on phonons, the scattering isn't calculated. Every state is assumed to have either the same mean free path λ or the same relaxation time, whose size then cancels from the weak-field Hall coefficient. In HSE06 and r²SCAN with spin–orbit coupling the sheets are the program's coarser ones, since the run with the usual ones failed. The Hall tensors for assumed scattering in HSE06 and r²SCAN with spin–orbit coupling, at 295 K, and any bands' parts of them, come instead from further runs, in which our own code summed the weak-field limit of Chambers's formula over the sheets' triangles, with no orbits. Those sheets were cut at the usual accuracy, though in HSE06 and r²SCAN with spin–orbit coupling without the program's optional refinement.", "definitions": "The Hall tensor R is that of E = (R B) × J, and is negative for electrons. Its mean is a third of its trace. The Hall density is 1/|eR|, from that mean, and counts the carriers only for a single round pocket. ρλ is the resistivity times an equal path, and its mean is that of the mean conductivity. The Hall mobility is the size of the mean R over the mean resistivity, so in an anisotropic metal it mixes directions. It's left out where the anisotropy is extreme, or puts it above the mobility for every choice of axes. The ballistic conductance is per area of the named plane. x lies along a, y in the plane of a and b, and z at right angles to both.", "tests": "Our tests, as shares of a Hall tensor's largest component (or of 0.5e-10 m³/C, if that is more), for assumed scattering: in the main method, finer meshes and sheets moved about 4,000 metals' tensors at 0 K by a median 0.3%, about one in 100 by over 10%, and the worst by 56%. Our own sum over the triangles stands in for the orbits where the usual sheets failed, where ρλ differs over tenfold between directions, or where the tensors at 0 and 295 K lie very far apart. In PBEsol, VASP with BoltzTraP2 repeated 131 cells of up to 8 atoms within a median 2.5% for equal paths and 5% for equal times, though a tenth were over about 20% off, and the worst 73%. The finer settings moved the mean transverse magnetoresistance at 100 T nm by a median 0.3% of itself and up to 20%, where it's over 0.001%. HSE06's k-mesh is twice as coarse as the others', and neither it nor the phonons' meshes were tested.", "lab_check": "Our Hall coefficients missed their lab check, which was fixed beforehand for equal paths. In 15 nonmagnetic compounds at room temperature, two of them silicides and none an aluminide, the main method's differed from the measured ones by a median 59%, with one sign wrong, and 5 of 14 elements' signs were wrong too. For equal times the compounds' differed by 57%, with no sign wrong. With the phonons' own scattering they differed by 39%, with no sign wrong, in the 14 that gave a value. Most of the measurements are of films or were read off figures, and three doubtful ones were left out. Other studies of three of our worst misses, which we looked for only afterwards, differ from those used by up to tenfold and lie nearer to ours, so these figures may overstate our errors up to twofold.", "with_the_phonons'_scattering": {"method": "The linearised Boltzmann equation was solved at 295 K, at each functional's own 0 K lattice and without spin–orbit coupling, with harmonic phonons and their couplings from density-functional perturbation theory. It leaves out thermal expansion, anharmonicity, defects and all other scattering. The mean free path is ρλ over the resistivity, averaged over three axes.", "by_method": {"r²SCAN": {"Hall_coefficient_1e-10_m3_C": {"field along a": -7.07, "field along c": -4.11, "mean": -6.08}, "resistivity_uohm_cm": {"along a": 29.2, "along c": 33.9, "mean": 30.6}, "mean_free_path_nm": 5.93, "Hall_mobility_cm2_V_s": 20.0, "cell_lengths_A": [3.292, 3.292, 14.903]}}, "the_resistivity's_lab_check": "This method missed its lab check. At room temperature the main method differed from the measured phonon-limited resistivities of 10 compounds by a factor of 1.6 on average (7 too low). Studies of one compound can differ by 70%. It differed from 16 less certain values, most of which include defects' resistance, by a factor of 1.9 on average (15 too low)."}, "Hall_coefficient_at_295_K_for_assumed_scattering_1e-10_m3_C": {"r²SCAN": {"equal_mean_free_paths": {"field along a": -2.55, "field along c": -4.98, "mean": -3.36}, "equal_relaxation_times": {"field along a": -6.65, "field along c": -5.3, "mean": -6.2}}, "PBEsol": {"equal_mean_free_paths": {"field along a": -3.75, "field along c": -5.9, "mean": -4.47}, "equal_relaxation_times": {"field along a": -8.71, "field along c": -6.6, "mean": -8.01}}, "LAK": {"equal_mean_free_paths": {"field along a": -1.6, "field along c": -4.17, "mean": -2.46}, "equal_relaxation_times": {"field along a": -5.17, "field along c": -4.22, "mean": -4.85}}, "HSE06": {"equal_mean_free_paths": {"field along a": -2.91, "field along c": -5.43, "mean": -3.75}, "equal_relaxation_times": {"field along a": -6.6, "field along c": -5.42, "mean": -6.21}}, "r²SCAN with spin–orbit coupling": {"equal_mean_free_paths": {"field along a": -2.57, "field along c": -4.73, "mean": -3.29}, "equal_relaxation_times": {"field along a": -6.78, "field along c": -4.11, "mean": -5.89}}}, "its_mean_for_equal_paths": {"sign": "All 5 methods with a value have it negative, though they share that assumption.", "range_across_methods_1e-10_m3_C": 2.01, "as_percent_of_their_mean_size": 58.0}, "from_that_mean": {"r²SCAN": {"sign": "as of electrons", "Hall_density_1e22_per_cm3": 1.86, "Hall_density_per_atom": 0.325, "Hall_mobility_for_each_nm_of_path_cm2_V_s": 1.87}, "PBEsol": {"sign": "as of electrons", "Hall_density_1e22_per_cm3": 1.4, "Hall_density_per_atom": 0.244, "Hall_mobility_for_each_nm_of_path_cm2_V_s": 2.32}, "LAK": {"sign": "as of electrons", "Hall_density_1e22_per_cm3": 2.54, "Hall_density_per_atom": 0.444, "Hall_mobility_for_each_nm_of_path_cm2_V_s": 1.42}, "HSE06": {"sign": "as of electrons", "Hall_density_1e22_per_cm3": 1.67, "Hall_density_per_atom": 0.291, "Hall_mobility_for_each_nm_of_path_cm2_V_s": 2.05}, "r²SCAN with spin–orbit coupling": {"sign": "as of electrons", "Hall_density_1e22_per_cm3": 1.9, "Hall_density_per_atom": 0.332, "Hall_mobility_for_each_nm_of_path_cm2_V_s": 1.79}}, "by_band_in_r²SCAN_for_equal_paths": {"about": "The bands near the Fermi level, upwards in energy, but for those with next to no part. Two that a screw axis sticks together on a face of the zone count as one.", "bands": [{"percent_of_the_conductivity": 4.5, "part_of_the_mean_Hall_coefficient_1e-10_m3_C": 0.776}, {"percent_of_the_conductivity": 37.8, "part_of_the_mean_Hall_coefficient_1e-10_m3_C": 1.9}, {"percent_of_the_conductivity": 57.7, "part_of_the_mean_Hall_coefficient_1e-10_m3_C": -6.03}]}, "magnetoresistance": {"about": "The rise of the resistivity in a field, in % and to no finer than 0.001, for equal paths. It depends only on the field times the path. A mean is over fields and currents along x, y and z. These values have no lab check.", "transverse_mean": {"r²SCAN": {"100 T nm": 1.5, "1000 T nm": 43.0}, "PBEsol": {"100 T nm": 1.9, "1000 T nm": 47.0}, "LAK": {"100 T nm": 1.3, "1000 T nm": 41.0}, "HSE06": {"100 T nm": 1.6, "1000 T nm": 44.0}, "r²SCAN with spin–orbit coupling": {"100 T nm": 2.2, "1000 T nm": 53.0}}, "longitudinal_mean": {"r²SCAN": {"100 T nm": 0.55, "1000 T nm": 12.0}, "PBEsol": {"100 T nm": 0.66, "1000 T nm": 12.0}, "LAK": {"100 T nm": 0.46, "1000 T nm": 12.0}, "HSE06": {"100 T nm": 0.56, "1000 T nm": 11.0}, "r²SCAN with spin–orbit coupling": {"100 T nm": 0.49, "1000 T nm": 8.5}}, "in_r²SCAN_at_100_T_nm": {"field along x": {"current along x": 0.7, "current along y": 1.5, "current along z": 0.74}, "field along y": {"current along x": 1.5, "current along y": 0.69, "current along z": 0.74}, "field along z": {"current along x": 2.3, "current along y": 2.3, "current along z": 0.26}}}, "Fermi_surface": {"r²SCAN": {"rho_lambda_1e-16_ohm_m2": {"along a": 19.0, "along c": 16.2, "mean": 18.0}, "mean_speed_1e5_m_s": 5.15, "ballistic_conductance_1e15_S_m2": {"(0001)": 0.413, "(10-10)": 0.388, "(11-20)": 0.386, "(10-11)": 0.398}}, "PBEsol": {"rho_lambda_1e-16_ohm_m2": {"along a": 21.1, "along c": 16.3, "mean": 19.2}, "mean_speed_1e5_m_s": 4.81, "ballistic_conductance_1e15_S_m2": {"(0001)": 0.408, "(10-10)": 0.356, "(11-20)": 0.357, "(10-11)": 0.365}}, "LAK": {"rho_lambda_1e-16_ohm_m2": {"along a": 17.7, "along c": 16.4, "mean": 17.3}, "mean_speed_1e5_m_s": 5.3, "ballistic_conductance_1e15_S_m2": {"(0001)": 0.411, "(10-10)": 0.411, "(11-20)": 0.407, "(10-11)": 0.421}}, "HSE06": {"rho_lambda_1e-16_ohm_m2": {"along a": 19.6, "along c": 16.2, "mean": 18.3}, "mean_speed_1e5_m_s": 6.02, "ballistic_conductance_1e15_S_m2": {"(0001)": 0.41, "(10-10)": 0.377, "(11-20)": 0.374, "(10-11)": 0.388}}, "r²SCAN with spin–orbit coupling": {"rho_lambda_1e-16_ohm_m2": {"along a": 19.3, "along c": 16.8, "mean": 18.4}, "mean_speed_1e5_m_s": 5.05, "ballistic_conductance_1e15_S_m2": {"(0001)": 0.4, "(10-10)": 0.38, "(11-20)": 0.379, "(10-11)": 0.389}}}, "at_0_K": {"Hall_coefficient_1e-10_m3_C": {"r²SCAN": {"equal_mean_free_paths": {"field along a": -2.4, "field along c": -5.12, "mean": -3.31}, "equal_relaxation_times": {"field along a": -6.6, "field along c": -5.36, "mean": -6.19}}}, "largest_change_of_a_component_with_finer_meshes_and_sheets_in_r²SCAN": {"equal_mean_free_paths": {"1e-10_m3_C": 0.014, "percent_of_the_largest_component": 0.3}, "equal_relaxation_times": {"1e-10_m3_C": 0.016, "percent_of_the_largest_component": 0.2}}}, "copper_calculated_likewise": {"Hall_coefficient_at_295_K_1e-10_m3_C": {"with_the_phonons'_scattering": {"r²SCAN": -0.399, "PBEsol": -0.389, "RPBE": -0.477}, "equal_mean_free_paths": {"r²SCAN": -0.357, "PBEsol": -0.358, "LAK": -0.35, "HSE06": -0.375}, "equal_relaxation_times": {"r²SCAN": -0.452, "PBEsol": -0.453, "LAK": -0.444, "HSE06": -0.472}}, "transverse_magnetoresistance_at_100_T_nm_percent": {"r²SCAN": 0.027, "PBEsol": 0.027, "LAK": 0.027, "HSE06": 0.028}}, "structure_in_r²SCAN": {"conventional_cell": {"lengths_A": [3.2919, 3.2919, 14.903], "angles_deg": [90.0, 90.0, 120.0]}, "primitive_vectors_A": [[3.2919, 0.0, 0.0], [-1.6459, 2.8508, 0.0], [0.0, 0.0, 14.903]], "fractional_sites": [["Zr", 0.3333, 0.6667, 0.5838], ["Zr", 0.6667, 0.3333, 0.0838], ["Zr", 0.6667, 0.3333, 0.4162], ["Zr", 0.3333, 0.6667, 0.9162], ["In", 0.3333, 0.6667, 0.25], ["In", 0.6667, 0.3333, 0.75], ["N", 0.0, 0.0, 0.0], ["N", 0.0, 0.0, 0.5]]}, "run_times": ["r²SCAN relaxation of the crystal, with a search for lower electronic states, in our DFT code (8 atoms): 123 s on 32 vCPUs (AMD EPYC 9755).", "r²SCAN Fermi sheets at 295 K, with their orbits in a magnetic field, in our DFT code (8 atoms): 230 s on 16 vCPUs (Intel Xeon).", "r²SCAN Fermi sheets at 0 K, with their orbits in a magnetic field, in our DFT code, 2 runs (8 atoms): 14 to 59 s each on 16 vCPUs (AMD EPYC, Intel Xeon).", "PBEsol Fermi sheets at 295 K, with their orbits in a magnetic field, in our DFT code (8 atoms): 217 s on 16 vCPUs (AMD EPYC 9755).", "LAK Fermi sheets at 295 K, with their orbits in a magnetic field, in our DFT code (8 atoms): 190 s on 16 vCPUs (AMD EPYC 9755).", "HSE06 Fermi sheets at 295 K, with their orbits in a magnetic field, in our DFT code, in which at least one calculation stopped for want of memory: 79 s on 16 vCPUs (AMD EPYC).", "HSE06 Fermi sheets at 295 K, with their orbits in a magnetic field, in our DFT code (8 atoms): 86 s on 16 vCPUs (AMD EPYC 9755).", "r²SCAN with spin–orbit coupling Fermi sheets at 295 K, with their orbits in a magnetic field, in our DFT code, in which at least one calculation stopped for want of memory: 243 s on 16 vCPUs (AMD EPYC 9755).", "r²SCAN with spin–orbit coupling Fermi sheets at 295 K, with their orbits in a magnetic field, in our DFT code (8 atoms): 57 s on 16 vCPUs (AMD EPYC).", "r²SCAN phonons and their Hall coefficient, in our DFT code (8 atoms): 1,976 s on 32 vCPUs (AMD EPYC 9755).", "HSE06 Fermi sheets at 295 K, for the sum over their triangles, in our DFT code (8 atoms): 67 s on 16 vCPUs (AMD EPYC).", "r²SCAN with spin–orbit coupling Fermi sheets at 295 K, for the sum over their triangles, in our DFT code (8 atoms): 89 s on 16 vCPUs (AMD EPYC)."]}